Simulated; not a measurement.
{"formula": "WMo", "space_group": "P4/nmm", "property": "orbital make-up of the electronic states", "method": {"name": "r²SCAN, with Löwdin's projections of the states", "program": "our DFT code", "known_error": "In our tests on 61 crystals, our DFT code and VASP agreed within 0.05 eV on a centre and 1 point on a share nine times in ten, but another choice of orbitals often changes a share by 10 to 60% of itself, and typically moves a centre by 0.1 eV, or by 0.3 for an early metal's d and 0.7 for a metal's p."}, "notes": ["Our DFT code projects the states on free atoms' orbitals, made orthogonal by Löwdin's method, and our own script averages over energy, so counts and shares are approximate.", "A shell's centre is the mean energy of the middle 80% of its filled states, over all its element's atoms, and its marks are the means around their 10% and 90% points. Its count includes its share of the bonds, so a formally empty shell has one too.", "Energies are from the Fermi level, and states are counted down to −17 eV. A shell may have gaps between its marks, so its centre is a mean and needn't be a level. Weight in a distant band can pull a mark far out, and the centre too.", "Densities of states are of both spins, and are converged to about 5%, except beside narrow peaks and in dips. Those at the Fermi level are averaged over about 0.1 eV, so beside a steep edge they take in its tail.", "The rest of the states lies in shells that aren't named, such as most elements' outer s, or in no orbital, as between the atoms. Most metals' empty p shells aren't projected on, so their neighbours' counts and shares take in part of that weight.", "These states are calculated without spin–orbit coupling, which would split W 5d."], "values": {"filled_shells": {"W 5d": {"electrons_per_atom": 4.9, "centre_eV": -3.17, "lower_mark_eV": -5.3, "upper_mark_eV": -1.2}, "Mo 4d": {"electrons_per_atom": 5.2, "centre_eV": -3.05, "lower_mark_eV": -5.1, "upper_mark_eV": -1.2}}, "states_at_the_fermi_level_per_eV_per_atom": 0.47, "mean_states_per_eV_per_atom_in_ranges_from_the_fermi_level": {"−1.5 to 0 eV": 0.5, "−0.3 to 0 eV": 0.42, "0 to 0.3 eV": 0.51, "0 to 1.5 eV": 0.79}, "shares_at_the_fermi_level_percent": {"Mo 4d": 47, "W 5d": 41, "the rest": 12}, "states_at_the_fermi_level_per_eV_per_atom_of_its_element": {"W 5d": 0.39, "Mo 4d": 0.44}}, "structure": {"origin_choice": 2, "cell": {"a": 3.16, "c": 6.319}, "sites": [["W", "2c", 0.25, 0.25, 0.1259], ["Mo", "2c", 0.25, 0.25, 0.6245]], "relaxed_in": "r²SCAN", "starting_structure": "a calculated one from the Alexandria database"}, "ground_state": {"method": "r²SCAN", "program": "our DFT code", "energy_above_hull_meV_per_atom": 7, "magnetic_order": "none"}, "notes_on_the_results": {"notes": ["Within 1.5 eV of the Fermi level the density of states, per eV and atom and averaged over about 0.1 eV, is highest (1.12) at the upper end of that range. Within 1.5 eV of the Fermi level it is lowest (0.38) at −0.60 eV.", "The remaining notes are on the crystal's structure and ground state.", "The crystal lies 7 meV per atom above another structure of this formula, one from OQMD in space group Pm-3m."]}, "run_times": {"this_property": ["Our DFT code, r²SCAN single point with density of states (4 atoms, 726 k-points, 4,851-point k-mesh for the density of states): 27 s on 4 vCPUs (Intel Xeon)."]}}